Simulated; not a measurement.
{"formula": "Ag2MnGeS4", "space_group": "I-42m", "property": "band gap and magnetic moments under pressure", "method": {"name": "r²SCAN, from cells of slightly less and more volume with the shape and atoms relaxed, at 0 K", "program": "dft", "known_error": "In our tests of r²SCAN on nine mostly stiff crystals without moments, the gap's dE/d ln V was on average 1.0 eV from the measured one and its dE/dP 7 meV per GPa, though a soft crystal's error per GPa can be many times that, and those tests say nothing of a magnet's slopes."}, "notes": ["The remaining notes are on the crystal's structure and ground state.", "r²SCAN can choose the wrong magnetic order, or give one to a crystal that really has none."], "caution": "Some of these results are doubtful; see the notes after them.", "values": {"gap_slope_with_pressure_meV_per_GPa": 13.5, "gap_slope_with_log_volume_eV": -0.84, "least_direct_gap_slope_with_log_volume_eV": -1.1, "log_moment_slope_with_log_volume": 0.08, "hydrostatic_bulk_modulus_GPa": 62.0}, "structure": {"cell": {"a": 5.475, "c": 11.79}, "sites": [["Ag", "4d", 0, 0.5, 0.25], ["Mn", "2a", 0, 0, 0], ["Ge", "2b", 0, 0, 0.5], ["S", "8i", 0.2346, 0.2346, 0.3892]], "relaxed_in": "r²SCAN", "starting_structure": "a calculated one from the Alexandria database"}, "ground_state": {"method": "r²SCAN", "program": "dft", "energy_above_hull_meV_per_atom": 22, "band_gap_eV": 1.19, "magnetic_order": "antiferromagnetic"}, "notes_on_the_results": {"notes": ["With 2% less and more volume (steps of 0.02 in ln V), and the shape and atoms relaxed, in the same magnetic order, the pressure changes by +1.30 and −1.18 GPa, which is a bulk modulus of 62.0 GPa. Each 1% of volume changes a by 0.36% and c by 0.28%.", "The r²SCAN gap changes by +16 meV when squeezed and by −17 meV when stretched, so dE/d ln V is −0.84 eV and dE/dP is 13.5 meV per GPa.", "The least direct gap changes by +21 meV when squeezed and by −22 meV when stretched, so its dE/d ln V is −1.10 eV and its dE/dP is 17.7 meV per GPa.", "The integral of the spin density's size, which is 0.62 μB per atom, changes by −0.17% when squeezed and by +0.16% when stretched, so d ln m/d ln V is 0.08.", "A slope of under 1 eV in the volume is within the method's error, so even its sign is unsure.", "The remaining notes are on the crystal's structure and ground state.", "The crystal lies 22 meV per atom above another structure of this formula, one built by analogy with a form of Li₂MnGeS₄, in space group Pna2_1.", "Without a U, the gap in r²SCAN of a compound with moments on an open d shell can be several times too narrow."]}, "run_times": {"this_property": ["r²SCAN relaxation in a fixed cell, 7 runs (16 atoms, 120 k-points, spin-polarised): from 43 s (2 steps) to 69 s (4 steps) on 16 vCPUs, summing to 6.5 min.", "r²SCAN single point with band energies, 3 runs (16 atoms, 120 k-points, spin-polarised): from 33 s (bands at 50 k-points) to 45 s (bands at 41 k-points) on 16 vCPUs, summing to 1.9 min.", "Together these used 2.3 vCPU-hours."]}}